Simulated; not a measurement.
{"material": "amorphous Zr₅₆Mg₄₄ oxide", "family": "amorphous high-κ oxides", "design": {"base": "Zr", "second": "Mg", "second_percent": 44, "third": null, "third_percent": 0, "fourth": null, "fourth_percent": 0, "nitrogen": 0}, "nominal_atomic_percent": {"Mg": 17.19, "O": 60.94, "Zr": 21.88}, "method": "One cell of this glass, which learned potentials quenched from the melt and DFT then relaxed. One cell's values scatter about the glass's. Springs kept the hot anions from pairing. So fast a quench leaves more disorder than a real glass has, and the composition may really crystallise or unmix. VASP then calculated the cells in r²SCAN+rVV10 at one k-point, without spin. A cell counts as relaxed if no force is over 0.15 eV/Å. A learned potential proposes how the ions follow a strain or a field, and directions in which it slides are pinned. That can leave one cell's modulus a fifth too high. The moduli are Voigt's averages, an upper bound. Neighbours are counted within 1.32 times the cation's usual distance to its three nearest anions, and their means are over the cations. The mean bond length averages each kind of bond's median. The formation energy is from the elements' crystals and molecules, whose runs had their own cutoff and k-meshes, with no correction. The electrons' responses are plain r²SCAN's. The spectrum is of independent electrons on a finer mesh, with the empty bands raised by HSE06's shift. Tauc's line is fitted where α is 30,000 to 200,000 per cm, and no gap is given where it ends well below the cells' lowest transitions. The index is at 633 nm, from ε∞ in a finite field, with that spectrum's dispersion.", "check_against_measurements": {"summary": "Against measurements on dense films and bulk glasses of oxides and oxynitrides, this method's mean error, and its root-mean-square error in a change, were: density 1% low and 5% (45 cases); Young's modulus 18% low and 21% (29 cases); index 1% high and 3% (34 cases); dielectric constant κ 3% low and 37% (76 cases); Tauc gap 13% low and 23% (31 cases, and 1 with no value). Over amorphous materials of all sorts, they were 1% high and 2% for 50 bond lengths, and 1% high and 13% for 53 coordination numbers. No formation energy or thermal conductivity was compared.", "properties": {"density": {"bar": "met", "least_change_taken_as_resolved": "12%"}, "Young's modulus": {"bar": "missed, with an error in a change of 21% (23% among films), against a bar of 11% and 64% for predicting no change", "least_change_taken_as_resolved": "26%"}, "refractive index": {"bar": "missed, with an error in a change of 4.1% among films, against a bar of 3.5% and 19% for predicting no change", "least_change_taken_as_resolved": "7%"}, "dielectric constant κ": {"bar": "missed, with an error in a change of 37% (45% among films), against a bar of 15% and 90% for predicting no change", "least_change_taken_as_resolved": "57%"}, "Tauc gap": {"bar": "missed, with an error in a change of 23%, against a bar of 9% and 39% for predicting no change", "least_change_taken_as_resolved": "26%"}, "mean bond length": {"bar": "missed, with an error in a change of 2.7% among films, against a bar of 2% and 22% for predicting no change", "least_change_taken_as_resolved": "4%"}, "mean coordination number": {"bar": "missed, with an error in a change of 13% (15% among films), against a bar of 10% and 69% for predicting no change", "least_change_taken_as_resolved": "17%"}}}, "known_limit": "In the comparison with measurements, five of nine films with much La or Zr had a calculated κ of 1.6 to 1.8 times the measured one, though two of LaLuO₃ had a third too little. So a rise in κ that comes from adding either may not be real.", "atoms_in_the_cell": {"Mg": 17, "O": 61, "Zr": 22}, "density_g_per_cm3": 4.646, "youngs_modulus_gpa": 119.296, "mean_coordination": 5.692, "mean_bond_length_angstrom": 2.082, "formation_energy_ev_per_atom": -3.393, "static_dielectric_constant": 18.629, "refractive_index": 2.014, "tauc_gap_ev": 5.459, "bulk_modulus_gpa": 114.386, "shear_modulus_gpa": 44.977, "electronic_dielectric_constant": 3.934, "hse06_gap_between_levels_at_gamma_ev": 5.182, "failures": [], "structure_from_the_learned_potential": {"cubic_cell_side_angstrom": 10.678, "positions_angstrom": {"Mg": [[3.932, 8.264, 4.774], [2.837, 3.246, 6.182], [4.256, 2.622, 2.844], [0.86, 1.882, 0.83], [2.434, 1.126, 8.236], [0.296, 9.134, 7.282], [5.097, 2.49, 7.716], [5.821, 5.215, 7.527], [4.898, 7.328, 9.925], [8.109, 1.69, 0.749], [4.922, 9.548, 7.918], [0.206, 5.759, 6.899], [5.942, 7.266, 2.112], [10.365, 0.105, 9.335], [7.444, 2.757, 5.031], [7.882, 6.41, 0.373], [4.706, 1.144, 10.501]], "O": [[7.467, 8.791, 2.496], [6.394, 8.29, 8.61], [9.066, 1.927, 8.448], [6.527, 0.501, 0.702], [1.688, 2.932, 7.836], [8.919, 8.066, 0.052], [7.941, 7.354, 5.249], [0.517, 6.331, 0.8], [0.818, 2.789, 5.1], [1.072, 9.373, 1.408], [3.241, 4.759, 0.553], [7.384, 9.632, 6.227], [4.274, 5.598, 8.856], [4.586, 4.061, 6.586], [10.411, 5.934, 4.905], [8.802, 9.65, 8.388], [10.031, 9.16, 5.561], [3.174, 7.681, 0.483], [4.128, 0.699, 3.401], [4.623, 9.638, 5.982], [0.758, 8.915, 9.287], [0.72, 4.215, 2.483], [3.688, 1.519, 6.582], [7.529, 5.93, 8.049], [1.446, 0.677, 10.123], [4.665, 8.492, 2.998], [9.09, 1.514, 5.625], [2.082, 6.577, 3.512], [3.534, 8.208, 8.597], [6.339, 3.663, 8.755], [1.351, 1.355, 2.682], [0.703, 3.552, 10.486], [7.077, 4.662, 5.585], [1.535, 7.716, 6.487], [1.408, 5.903, 8.736], [9.07, 0.014, 0.205], [0.598, 0.442, 7.518], [3.8, 0.008, 9.088], [9.823, 8.053, 3.209], [6.668, 0.078, 3.952], [3.301, 3.991, 3.98], [6.457, 1.717, 6.446], [5.91, 8.646, 0.499], [6.436, 0.332, 8.734], [9.451, 0.037, 3.153], [8.863, 3.55, 3.849], [5.663, 2.85, 4.156], [6.261, 5.881, 3.432], [2.157, 9.212, 4.228], [9.828, 4.17, 7.358], [9.306, 5.478, 9.995], [8.037, 3.528, 0.103], [9.864, 7.253, 7.751], [5.978, 5.998, 0.452], [8.631, 5.699, 2.066], [3.728, 10.468, 1.058], [9.758, 2.309, 1.636], [1.998, 5.088, 6.24], [5.059, 2.728, 1.1], [4.448, 6.641, 5.868], [3.894, 2.788, 9.381]], "Zr": [[1.367, 4.731, 4.265], [0.615, 7.911, 4.593], [9.734, 9.274, 1.621], [8.362, 4.1, 8.789], [7.898, 0.57, 7.324], [7.303, 9.643, 10.069], [10.598, 7.108, 9.659], [2.424, 10.384, 2.663], [2.579, 9.494, 10.18], [10.145, 1.952, 3.643], [2.241, 4.115, 9.422], [5.238, 4.189, 10.499], [2.319, 6.27, 1.507], [5.701, 10.054, 2.257], [5.151, 4.765, 4.745], [5.045, 0.722, 5.256], [3.066, 6.624, 7.354], [7.952, 7.817, 7.289], [9.837, 4.373, 1.132], [8.258, 9.342, 4.372], [10.574, 2.302, 6.949], [8.24, 5.622, 4.12]]}}, "structure_relaxed_by_dft": {"cubic_cell_side_angstrom": 10.667, "positions_angstrom": {"Mg": [[3.902, 8.292, 4.767], [2.757, 3.233, 6.28], [4.252, 2.664, 2.755], [0.77, 1.792, 0.821], [2.419, 1.116, 8.229], [0.332, 9.084, 7.305], [5.063, 2.514, 7.685], [5.892, 5.19, 7.436], [4.965, 7.314, 9.865], [8.019, 1.709, 0.698], [4.951, 9.533, 7.862], [0.231, 5.77, 6.91], [5.966, 7.265, 2.098], [10.359, 0.07, 9.32], [7.362, 2.775, 5.045], [7.922, 6.394, 0.368], [4.727, 1.133, 10.452]], "O": [[7.417, 8.784, 2.507], [6.431, 8.287, 8.586], [9.063, 1.938, 8.466], [6.508, 0.468, 0.702], [1.657, 2.93, 7.912], [8.973, 8.04, 0.078], [7.898, 7.347, 5.264], [0.694, 6.184, 0.833], [0.871, 2.781, 5.139], [1.058, 9.323, 1.391], [3.336, 4.746, 0.563], [7.363, 9.637, 6.245], [4.373, 5.609, 8.817], [4.506, 4.096, 6.563], [10.379, 5.933, 4.915], [8.814, 9.657, 8.387], [9.953, 9.091, 5.648], [3.225, 7.69, 0.414], [4.09, 0.722, 3.351], [4.598, 9.666, 5.943], [0.791, 8.887, 9.282], [0.456, 3.962, 2.705], [3.645, 1.534, 6.587], [7.566, 5.938, 8.069], [1.455, 0.663, 10.1], [4.585, 8.442, 2.945], [9.062, 1.547, 5.648], [1.958, 6.612, 3.486], [3.568, 8.19, 8.537], [6.375, 3.639, 8.663], [1.308, 1.323, 2.655], [0.721, 3.514, 10.582], [7.002, 4.683, 5.611], [1.542, 7.663, 6.478], [1.473, 5.855, 8.728], [9.056, 0.018, 0.208], [0.595, 0.425, 7.508], [3.816, 0.007, 9.038], [9.766, 8.076, 3.241], [6.615, 0.087, 3.947], [3.312, 4.223, 3.655], [6.416, 1.709, 6.443], [5.909, 8.632, 0.48], [6.441, 0.338, 8.749], [9.438, 0.057, 3.198], [8.733, 3.547, 3.856], [5.539, 2.847, 4.199], [6.249, 5.866, 3.411], [2.124, 9.229, 4.239], [9.835, 4.177, 7.333], [9.367, 5.452, 10.016], [7.93, 3.591, 0.108], [9.906, 7.236, 7.832], [6.012, 6.004, 0.45], [8.651, 5.711, 2.08], [3.721, 10.455, 1.03], [9.644, 2.261, 1.602], [1.993, 5.062, 6.197], [5.148, 2.709, 1.054], [4.424, 6.655, 5.801], [3.926, 2.795, 9.37]], "Zr": [[1.37, 4.757, 4.261], [0.586, 7.915, 4.605], [9.715, 9.296, 1.653], [8.384, 4.129, 8.76], [7.886, 0.592, 7.322], [7.313, 9.623, 10.057], [0.01, 7.064, 9.737], [2.397, 10.36, 2.64], [2.614, 9.478, 10.128], [10.124, 2.04, 3.632], [2.256, 4.088, 9.512], [5.359, 4.18, 10.451], [2.507, 6.3, 1.54], [5.656, 10.04, 2.237], [5.076, 4.811, 4.707], [4.99, 0.773, 5.217], [3.112, 6.574, 7.357], [8.024, 7.84, 7.28], [9.798, 4.314, 1.172], [8.221, 9.362, 4.378], [10.56, 2.292, 6.957], [8.218, 5.623, 4.128]]}}, "run_times": ["melt and quench on the learned potential PET-MAD-S 1.6 (with VASP's single points, to correct its pressure), 6 runs (100 to 102 atoms): 5,634 to 13,829 s each on 4 vCPUs (AMD EPYC).", "r²SCAN+rVV10 relaxation in VASP, 6 runs (100 to 102 atoms): 382 to 948 s each on 16 vCPUs (AMD EPYC, Intel Xeon).", "r²SCAN response to a field in VASP, 4 runs (100 to 102 atoms): 1,739 to 2,949 s each on 16 vCPUs (AMD EPYC).", "r²SCAN+rVV10 force constants in VASP, 4 runs (100 to 102 atoms): 580 to 660 s each on 16 vCPUs (AMD EPYC).", "r²SCAN+rVV10 elastic constants in VASP, 6 runs (100 to 102 atoms): 754 to 1,107 s each on 16 vCPUs (AMD EPYC, Intel Xeon).", "HSE06 levels in VASP, 4 runs (100 to 102 atoms): 189 to 329 s each on 16 vCPUs (AMD EPYC).", "r²SCAN optical spectrum in VASP, 4 runs (100 to 102 atoms): 720 to 873 s each on 16 vCPUs (AMD EPYC)."]}